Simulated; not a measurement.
{"formula": "RbFeRu2O8", "space_group": "C2/m", "property": "effective masses", "method": {"name": "r²SCAN+U without spin–orbit coupling or phonons, as the bare bands' conductivity masses, averaged over each edge's carriers at 300 K", "program": "The DFT code and BoltzTraP2 26.3.1"}, "notes": ["A carrier's mass is the harmonic mean over directions.", "The distance to the next band is the least at one k-point, among the states within 0.1 eV of the edge.", "The moments are held in their order, which a real crystal may have lost at 300 K. Another order, even of nearly the same energy, can halve or double a heavy mass.", "Values are capped at 50 mₑ. A heavier mass is only rough, and the interpolation's noise can make it far too light.", "These masses can depend strongly on the U, and with the same U two codes differed by a quarter in one of our tests. Real carriers in such a crystal may hop as small polarons, which are left out.", "The remaining notes are on the crystal's structure and ground state.", "r²SCAN+U can choose the wrong magnetic order, or give one to a crystal that really has none."], "caution": "Some of these results are doubtful; see the notes after them.", "structure": {"cell": {"a": 8.431, "b": 5.732, "c": 8.147, "beta": 97.92}, "sites": [["Rb", "2a", 0, 0, 0], ["Fe", "2c", 0, 0, 0.5], ["Ru", "4i", 0.3892, 0, 0.7016], ["O", "4i", 0.2344, 0, 0.5299], ["O", "4i", 0.3201, 0, 0.891], ["O", "8j", -0.0038, 0.244, 0.3201]], "relaxed_in": "r²SCAN+U (U = 2.5 eV on Fe)", "starting_structure": "a calculated one from the Alexandria database"}, "values": {"electron_mass_mₑ": 3.5, "electron_masses_by_direction_mₑ": {"along a": 1.5, "along b": 4.8, "normal to the ab plane": "over 50"}, "electron_density_of_states_mass_mₑ": 4.4, "effective_density_of_conduction_states_at_300_K_per_cm3": 2.3e+20, "distance_to_the_next_conduction_band_of_its_spin_eV": 0.13, "hole_mass_mₑ": 1.8, "hole_masses_by_direction_mₑ": {"along b": 1.0, "along a": 1.5, "normal to the ab plane": "over 50"}, "hole_density_of_states_mass_mₑ": 2.2, "effective_density_of_valence_states_at_300_K_per_cm3": 7.9e+19, "distance_to_the_next_valence_band_of_its_spin_eV": 0.38}, "ground_state": {"method": "r²SCAN+U", "program": "dft", "energy_above_hull_meV_per_atom": 91, "magnetic_order": "antiferromagnetic", "kind_of_order_is_decided_in_this_method": false}, "notes_on_the_results": {"notes": ["Electrons: 1.52 mₑ along a, 4.76 along b and over 2600 normal to the ab plane, with a harmonic mean of 3.46. Their density-of-states mass, with all bands and valleys, is 4.43 mₑ. At the edge's own wavevector, the next band of its spin lies 0.22 eV higher. Among the states within 0.1 eV of the edge, that vertical distance falls to about 0.13 eV.", "Holes: 1.00 mₑ along b, 1.53 along a and over 100000 normal to the ab plane, with a harmonic mean of 1.81. Their density-of-states mass, with all bands and valleys, is 2.15 mₑ. At the edge's own wavevector, the next band of its spin lies 0.57 eV lower. Among the states within 0.1 eV of the edge, that vertical distance falls to about 0.38 eV.", "HSE06 puts a band edge in another valley, so the masses may differ from these.", "The gap of these bands, 0.68 eV, is well under HSE06's, 1.78, but HSE06 can overstate the gaps of such compounds, so either may be the nearer.", "The magnetic cell is twice as large as the crystal's primitive cell. That folds the bands, so the next band can be the same one, brought from another wavevector.", "The remaining notes are on the crystal's structure and ground state.", "The magnetic order is undecided, since the lowest states are too close to rank with confidence.", "The gap depends on the order: in r²SCAN+U and on the same k-points, another state, with a net moment of 1.0 μB per formula unit, has a gap that is 0.06 eV narrower.", "The crystal has moments on Ru, which has no U, and in our tests on such compounds the gap in r²SCAN+U was typically a third of HSE06's.", "The ground state leaves out spin–orbit coupling, which is strong on Ru, and can change or remove the moments, and with them the order and any gap."], "on_the_method": {"known_error": "We have no test on magnets or on bands as narrow as its electrons', whose masses depend strongly on the functional and the U, and whose real carriers often hop as small polarons."}}, "run_times": {"this_property": ["r²SCAN+U single point with band energies, 6 runs (24 atoms, 98 k-points, spin-polarised): from 12 s (bands at 1 k-point) to 1.7 min (bands at 320 k-points) on 16 vCPUs, summing to 5.5 min.", "BoltzTraP2, band interpolation and Boltzmann transport (24 atoms, 18 bands, 451 irreducible k-points): 13 s on 4 vCPUs (AMD EPYC).", "Together these used 88 vCPU-minutes."]}}